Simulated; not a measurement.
{"property": "hyperfine couplings of a paramagnetic defect, as ESR and ENDOR would see them", "host": "α-quartz SiO₂", "formula": "SiO2", "defect": "an interstitial Fe", "symbol": "Fe_i", "charge": 1, "spin_S": "3/2", "method": "Every coupling is calculated by DFT, and not measured, in the plane-wave PAW program VASP 6.6.1 (a patched build), with the tensors as in Szász, Hornos, Marsman and Gali (Phys. Rev. B 88, 075202). Each is under its method's name: the screened hybrid HSE06; DD-PBE0, an unscreened hybrid with a share of 1/ε∞ = 0.417 of exact exchange (with ε∞ from r²SCAN in our DFT code); the meta-GGA r²SCAN; or the GGA PBEsol. With less exact exchange a trapped carrier tends to spread further. The cell has 144 sites, on r²SCAN's lattice from our DFT code, with the Γ point alone, a cutoff of 400 eV and the PAW files Fe_pv, O and Si_GW. The starting structure and the spin came from an earlier search over sites, shapes and spins, in r²SCAN and HSE06 in our DFT code. HSE06 relaxed it at that spin, aiming at forces under 0.05 eV/Å. Each method was then made self-consistent at that one structure and spin, from HSE06's orbitals. The contact term includes VASP's perturbative term for the core's polarisation at Fe and O, which VASP finds with a GGA's potential in every method. It leaves out the frozen core's polarisation at Si. No zero-field splitting is given, since this method can't give one for spins on heavier atoms or on separate anions. The calculation is scalar-relativistic, with no spin–orbit coupling, and so has no g shift and no orbital term. It has no vibrations either. Nuclear spins, moments and abundances are from EasySpin's table, after Stone (IAEA INDC(NDS)-0658 and 0650).", "lab_check": "For transition-metal guests' own nuclei, the method missed its check against 28 measured couplings: HSE06's median error in a coupling's size was 39%, with 8 within 30%. DD-PBE0's was 39%, r²SCAN's 51% and PBEsol's 48%. Even the 16 d³ and d⁵ ions of V to Fe, which have little orbital moment, were all too small in size in HSE06, by 30 to 57%. The 5 d⁷ and d⁸ ions of Co, Ni and Cu, whose orbital term is left out, were all too large, by 15 to 216%. For nuclei other than transition-metal guests' own, the method passed its check against 73 measured couplings of 45 centres: HSE06's median error in a coupling's size was 7%, with 65 within 30%. DD-PBE0's was 7%, r²SCAN's 10% and PBEsol's 19%. HSE06's median error in 16 measured quadrupole couplings' sizes was 8%, and 58 of 71 centres had the point group of their source's model. Signs weren't checked, and many of the measured values were read from abstracts or from others' tables. Another 8 measured centres have no finished calculation.", "known_error": "In tests in HSE06 on a few centres, the largest coupling of the atom with the most spin changed by up to 7% in a cell twice as large (5 centres, in SiC, AlN, Si₃N₄ and HfO₂), by up to 3% with a higher cutoff and finer grids (9 centres), and by under 1% when relaxed further (10). In the first two of those tests, weaker couplings changed by up to 11% and 6%. All of those were at the Γ point. For five more centres in smaller cells of InGaZnO₄, In₂O₃ and ZnO, three of them at a mean-value point, the higher cutoff and finer grids changed none by over 4%. In narrower gaps the spin reaches further, and the errors are larger: for Se⁺ in Si, in PBEsol, 512 sites on a mesh changed the nearest Si's coupling by about 20%, and a weaker one by over a factor of two. Each PAW file was tested on a few small radicals or free ions, against all-electron X2C in PySCF in the same functional, with the coupling's operator by our own code. Each isotope below has VASP's error in a for the worst test with s-like spin, and for the worst with pure p or d spin, whose a comes from polarisation alone, where there was such a test. Those errors are percentages of the all-electron HSE06 value, and a positive one lies on the side away from zero. With p or d spin, much of r²SCAN's and PBEsol's difference from HSE06 in a is this error in the core's treatment, so b and the atoms' spins compare the functionals more fairly. The field gradients weren't tested in that way. Quadrupole couplings of B, Zn, Ga, Ge and In may be somewhat off. Searching 47 defects again, with three times the random moves, found a state that was over 0.1 eV lower at 5 of their 154 stable charges (3%), all in oxides.", "definitions": "Couplings are for H = S·A·I, with the state's whole spin S, and include the sign of the isotope's magnetic moment. The isotropic part a is the contact term. The axial part b is half of the dipolar principal value of largest size, so an axial tensor has a + 2b along its axis and a − b across it. At g = 2, 28.0 MHz splits a line by 1 mT. Vzz is the electric field gradient's principal value of largest size, and η is |Vxx − Vyy|/|Vzz|. In the methods other than HSE06, b and Vzz are from the principal values whose axes lie nearest to HSE06's. An atom's spin is the net spin, in electrons, of all the space that is nearer to it than to any other atom, so a vacancy's is shared among its neighbours. The parts by angular momentum are those within its PAW sphere, which misses much of a diffuse orbital and can take in some of a neighbour's. Places are in Å from the defect's middle. They and the axes are in the Cartesian frame of the primitive cell below. A small v is a vacancy.", "notes": ["Spin lies in the d shell of Fe. Except in high-spin d⁵ and octahedral d³, the missing orbital term can change its couplings by up to a factor of three, or even their sign."], "structure_in_HSE06": {"in_words": "One Fe lies between the sites, with 4 O at 2.11 Å and 2 Si at 2.73 Å.", "atoms_as_element_x_y_z_spin": ["Fe 0.00 0.00 0.00 2.91", "O -1.68 -0.68 1.07 0.03", "O 1.69 1.09 0.64 0.02", "O 1.69 -1.08 -0.67 0.02", "O -1.68 0.68 -1.08 0.03"]}, "spin_on_all_atoms_by_element": {"HSE06": {"Fe": 2.91, "O": 0.1, "Si": -0.01}, "DD-PBE0": {"Fe": 2.93, "O": 0.08, "Si": -0.01}, "r²SCAN": {"Fe": 2.9, "O": 0.11, "Si": -0.01}, "PBEsol": {"Fe": 2.87, "O": 0.13, "Si": -0.01}}, "isotopes": {"⁵⁷Fe": {"I": "1/2", "γ/2π_MHz/T": 1.379, "natural_abundance_percent": 2.119, "tests_on_radicals": {"with pure d spin": {"all_electron_a_in_HSE06_MHz": -40.0, "VASP's_error_percent": {"HSE06": -3, "r²SCAN": 23, "PBEsol": 2}}}}, "¹⁷O": {"I": "5/2", "γ/2π_MHz/T": -5.774, "Q_barn": -0.0256, "natural_abundance_percent": 0.038, "tests_on_radicals": {"with s-like spin": {"all_electron_a_in_HSE06_MHz": -275, "VASP's_error_percent": {"HSE06": 3, "r²SCAN": 15, "PBEsol": 6}}, "with pure p spin": {"all_electron_a_in_HSE06_MHz": -58.8, "VASP's_error_percent": {"HSE06": 5, "r²SCAN": 69, "PBEsol": 19}}, "VASP's_error_in_b_in_HSE06_percent": 2}}, "²⁹Si": {"I": "1/2", "γ/2π_MHz/T": -8.465, "natural_abundance_percent": 4.6832, "tests_on_radicals": {"with s-like spin": {"all_electron_a_in_HSE06_MHz": -416, "VASP's_error_percent": {"HSE06": 1, "r²SCAN": -5, "PBEsol": 2}}, "with pure p spin": {"all_electron_a_in_HSE06_MHz": -145, "VASP's_error_percent": {"HSE06": 3, "r²SCAN": -15, "PBEsol": 8}}, "VASP's_error_in_b_in_HSE06_percent": -1}}}, "about_the_shells": "No symmetry was imposed on the runs. The approximate point group has those of the crystal's operations that keep the nearby atoms within 0.07 Å (0.2 Å in a flexible network, if its bonds match), and the main spins and their couplings within 15%, in HSE06 or on a mesh if one was run. Spins and tensors are averaged over it, since the supercell and its k-point often have less symmetry than the defect. Where they split like nuclei by more than that, the group found is too low. A shell is the nuclei of one element that lie about as far from the defect's middle and whose principal values match within about 5% of the largest, by symmetry or by chance. Its values are their mean, and its place, neighbours and axis are those of one of them. Only the defect's own atoms, those with the most spin and the most strongly coupled are given, and none that lies nearly as close to the defect's image in the next cell. The values are for one frozen structure, whose spin can be gathered on fewer atoms than ESR finds. A real centre that hops or tunnels between like distortions shows their average, and one on another of the host's sites may differ.", "approximate_point_group": "C2", "shells": [{"nucleus": "⁵⁷Fe", "count": 1, "role": "the defect's own and the one with the most spin in HSE06", "place_Å": "0.00 0.00 0.00", "neighbours": "4 O at 2.11 Å", "spin_on_each_atom": {"HSE06": 2.912, "DD-PBE0": 2.928, "r²SCAN": 2.903, "PBEsol": 2.874}, "spin_in_its_sphere_in_HSE06": {"s": -0.004, "p": 0.018, "d": 2.849}, "isotropic_a_MHz": {"HSE06": -33.2, "DD-PBE0": -36.0, "r²SCAN": -31.4, "PBEsol": -29.3}, "core's_part_of_a_in_HSE06_MHz": -31.5, "axial_b_MHz": {"HSE06": -1.46, "DD-PBE0": -1.41, "r²SCAN": -1.38, "PBEsol": -1.68}, "principal_values_in_HSE06_MHz": [-36.2, -32.1, -31.4], "axis_of_b_in_HSE06": "0.00 0.97 0.26"}, {"nucleus": "¹⁷O", "count": 2, "place_Å": "1.69 -1.08 -0.67", "from_the_nearest_atom_with_the_most_spin_Å": 2.11, "neighbours": "2 Si at 1.64 to 1.65 Å and 1 Fe at 2.11 Å", "spin_on_each_atom": {"HSE06": 0.024, "DD-PBE0": 0.021, "r²SCAN": 0.027, "PBEsol": 0.032}, "spin_in_its_sphere_in_HSE06": {"s": 0.002, "p": 0.01}, "isotropic_a_MHz": {"HSE06": -6.74, "DD-PBE0": -6.67, "r²SCAN": -7.35, "PBEsol": -6.81}, "core's_part_of_a_in_HSE06_MHz": 0.59, "axial_b_MHz": {"HSE06": -1.12, "DD-PBE0": -1.13, "r²SCAN": -1.19, "PBEsol": -1.21}, "principal_values_in_HSE06_MHz": [-8.99, -6.43, -4.82], "axis_of_b_in_HSE06": "0.79 -0.51 -0.34", "quadrupole_coupling_eQVzz/h_MHz": {"HSE06": -4.92, "DD-PBE0": -5.06, "r²SCAN": -4.67, "PBEsol": -4.52}, "η_in_HSE06": 0.69}, {"nucleus": "¹⁷O", "count": 2, "place_Å": "-1.68 -0.68 1.07", "from_the_nearest_atom_with_the_most_spin_Å": 2.11, "neighbours": "2 Si at 1.65 Å and 1 Fe at 2.11 Å", "spin_on_each_atom": {"HSE06": 0.029, "DD-PBE0": 0.026, "r²SCAN": 0.033, "PBEsol": 0.039}, "spin_in_its_sphere_in_HSE06": {"s": 0.002, "p": 0.013}, "isotropic_a_MHz": {"HSE06": -6.18, "DD-PBE0": -6.18, "r²SCAN": -6.96, "PBEsol": -6.04}, "core's_part_of_a_in_HSE06_MHz": 0.81, "axial_b_MHz": {"HSE06": -1.19, "DD-PBE0": -1.18, "r²SCAN": -1.31, "PBEsol": -1.32}, "principal_values_in_HSE06_MHz": [-8.56, -5.94, -4.03], "quadrupole_coupling_eQVzz/h_MHz": {"HSE06": -5.0, "DD-PBE0": -5.15, "r²SCAN": -4.75, "PBEsol": -4.56}, "η_in_HSE06": 0.52}, {"nucleus": "²⁹Si", "count": 1, "place_Å": "2.73 0.00 -0.01", "from_the_nearest_atom_with_the_most_spin_Å": 2.73, "neighbours": "4 O at 1.59 to 1.64 Å", "spin_on_each_atom": {"HSE06": -0.001, "DD-PBE0": -0.001, "r²SCAN": -0.001, "PBEsol": -0.001}, "spin_in_its_sphere_in_HSE06": {"s": -0.001, "d": -0.001}, "isotropic_a_MHz": {"HSE06": 1.83, "DD-PBE0": 1.59, "r²SCAN": 2.36, "PBEsol": 2.96}, "axial_b_MHz": {"HSE06": -0.74, "DD-PBE0": -0.75, "r²SCAN": -0.74, "PBEsol": -0.72}, "principal_values_in_HSE06_MHz": [2.6, 2.55, 0.34], "axis_of_b_in_HSE06": "1.00 0.00 0.00"}, {"nucleus": "²⁹Si", "count": 1, "place_Å": "-2.73 0.00 -0.01", "from_the_nearest_atom_with_the_most_spin_Å": 2.73, "neighbours": "4 O at 1.59 to 1.65 Å", "spin_on_each_atom": {"HSE06": -0.001, "DD-PBE0": -0.001, "r²SCAN": -0.001, "PBEsol": -0.001}, "spin_in_its_sphere_in_HSE06": {"s": -0.001, "p": -0.001, "d": -0.001}, "isotropic_a_MHz": {"HSE06": 1.68, "DD-PBE0": 1.42, "r²SCAN": 2.15, "PBEsol": 2.61}, "axial_b_MHz": {"HSE06": -0.73, "DD-PBE0": -0.74, "r²SCAN": -0.73, "PBEsol": -0.71}, "principal_values_in_HSE06_MHz": [2.45, 2.37, 0.21], "axis_of_b_in_HSE06": "1.00 0.00 0.00"}, {"nucleus": "²⁹Si", "count": 2, "place_Å": "-1.09 2.03 -1.81", "from_the_nearest_atom_with_the_most_spin_Å": 2.94, "neighbours": "4 O at 1.60 to 1.65 Å", "spin_on_each_atom": {"HSE06": -0.003, "DD-PBE0": -0.003, "r²SCAN": -0.003, "PBEsol": -0.003}, "isotropic_a_MHz": {"HSE06": -0.47, "DD-PBE0": -0.44, "r²SCAN": -0.37, "PBEsol": -0.45}, "axial_b_MHz": {"HSE06": -0.57, "DD-PBE0": -0.59, "r²SCAN": -0.56, "PBEsol": -0.55}, "principal_values_in_HSE06_MHz": [-1.62, 0.17, 0.03], "axis_of_b_in_HSE06": "-0.30 0.74 -0.60"}, {"nucleus": "¹⁷O", "count": 2, "place_Å": "0.36 1.67 -2.41", "from_the_nearest_atom_with_the_most_spin_Å": 2.95, "neighbours": "2 Si at 1.61 to 1.63 Å", "spin_on_each_atom": {"HSE06": 0.0, "DD-PBE0": -0.001, "r²SCAN": 0.0, "PBEsol": 0.001}, "spin_in_its_sphere_in_HSE06": {"p": 0.001}, "isotropic_a_MHz": {"HSE06": 1.01, "DD-PBE0": 1.02, "r²SCAN": 1.4, "PBEsol": 1.45}, "core's_part_of_a_in_HSE06_MHz": 0.06, "axial_b_MHz": {"HSE06": -0.44, "DD-PBE0": -0.42, "r²SCAN": -0.44, "PBEsol": -0.46}, "principal_values_in_HSE06_MHz": [1.49, 1.42, 0.14], "axis_of_b_in_HSE06": "-0.07 -0.66 0.75", "quadrupole_coupling_eQVzz/h_MHz": {"HSE06": -5.42, "DD-PBE0": -5.51, "r²SCAN": -5.17, "PBEsol": -5.13}, "η_in_HSE06": 0.33}, {"nucleus": "²⁹Si", "count": 2, "place_Å": "1.49 -2.24 -1.82", "from_the_nearest_atom_with_the_most_spin_Å": 3.25, "neighbours": "4 O at 1.60 to 1.65 Å", "spin_on_each_atom": {"HSE06": 0.001, "DD-PBE0": 0.001, "r²SCAN": 0.001, "PBEsol": 0.001}, "isotropic_a_MHz": {"HSE06": -0.27, "DD-PBE0": -0.08, "r²SCAN": -0.48, "PBEsol": -0.75}, "axial_b_MHz": {"HSE06": -0.44, "DD-PBE0": -0.44, "r²SCAN": -0.43, "PBEsol": -0.43}, "principal_values_in_HSE06_MHz": [-1.15, 0.19, 0.14], "axis_of_b_in_HSE06": "-0.45 0.71 0.54"}], "agreement_between_methods": {"about": "Each is against HSE06. The overlap is 1 − Σ|s − s′|/Σ(|s| + |s′|) over all atoms, and is 1 where their spins are the same. The counts and the mean are over the shells above that have a principal value of 5 MHz or more in HSE06, and the mean is of the changes' sizes, in the principal value whose axis lies nearest to that of HSE06's largest.", "DD-PBE0": {"overlap_of_the_atoms'_spins": 0.99, "shells_with_the_same_sign_of_a": "3 of 3", "same_strongest_shell": true, "mean_change_in_the_largest_principal_value_percent": 3}, "r²SCAN": {"overlap_of_the_atoms'_spins": 1.0, "shells_with_the_same_sign_of_a": "3 of 3", "same_strongest_shell": true, "mean_change_in_the_largest_principal_value_percent": 9}, "PBEsol": {"overlap_of_the_atoms'_spins": 0.99, "shells_with_the_same_sign_of_a": "3 of 3", "same_strongest_shell": true, "mean_change_in_the_largest_principal_value_percent": 5}}, "host_crystal": {"space_group": "P3_221", "primitive_cell_Å": ["4.9192 0.0000 0.0000", "-2.4596 4.2602 0.0000", "0.0000 0.0000 5.4160"], "supercell_matrix": [[-2, 1, 0], [-2, -3, 0], [2, 1, 2]], "nearest_image_Å": 13}, "run_times": ["a rough start in PBEsol or PBEsol+U, an HSE06 relaxation, and the couplings in HSE06 and then in the three other methods, in VASP (145 atoms): 5,407 s on 16 vCPUs (AMD EPYC)."]}